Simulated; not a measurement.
{"formula": "MgNiPtIn", "space_group": "F-43m", "property": "plasma frequency and Fermi velocity", "method": {"name": "r²SCAN", "program": "The DFT code and BoltzTraP2 26.3.1", "known_error": "In our tests on 28 metals, its plasma frequencies missed the measured ones by 13% in the median and were mostly too high, most of all in the magnets Fe and FeSn, at 1.7 and 2.6 times the measured."}, "notes": ["BoltzTraP2 interpolated the bands from 120 irreducible k-points. The sums over the Fermi surface are at 300 K, without spin–orbit coupling. The plasma frequency is Drude's, unscreened. All electrons are taken to have one mean free path λ, which isn't calculated. Correlations that make electrons heavier are left out."], "values": {"plasma_frequency_eV": 6.76, "rms_fermi_velocity_1e5_m_per_s": 7.56, "resistivity_times_mean_free_path_1e-16_ohm_m2": 8.35}, "structure": {"cell": {"a": 6.298}, "sites": [["Mg", "4a", 0, 0, 0], ["Ni", "4c", 0.25, 0.25, 0.25], ["Pt", "4d", 0.75, 0.75, 0.75], ["In", "4b", 0.5, 0.5, 0.5]], "relaxed_in": "r²SCAN", "starting_structure": "a calculated one from the Open Quantum Materials Database"}, "ground_state": {"method": "r²SCAN", "program": "dft", "energy_above_hull_meV_per_atom": 98, "magnetic_order": "none"}, "notes_on_the_results": {"notes": ["On their own k-mesh, these sums have 0.48 states per eV and atom at the Fermi level."]}, "run_times": {"this_property": ["r²SCAN single point with band energies, 3 runs (4 atoms, 9×9×9 k-mesh): from 8 s (bands at 56 k-points) to 33 s (bands at 320 k-points) on 4 vCPUs, summing to 50 s.", "BoltzTraP2, band interpolation and Boltzmann transport, 2 runs (4 atoms, 3 bands): 8 s (56 irreducible k-points) and 9 s (120 irreducible k-points) on 4 vCPUs (AMD EPYC).", "Together these used 4.5 vCPU-minutes."]}}